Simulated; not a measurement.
{"formula": "MgNiSiO4", "space_group": "Pnma", "property": "band gap", "method": {"name": "HSE06, without phonons or spin–orbit coupling", "program": "dft", "known_error": "In our tests on 44 magnetic insulators of 3d metals, HSE06 missed the measured gap, mostly an edge of absorption, by 0.7 eV on average, and was usually too wide."}, "notes": ["Whether the gap is direct is judged in the zone of the magnetic cell, which is twice as large as the crystal's primitive cell and folds its bands.", "Excitations within a partly filled d shell can absorb light far below this gap.", "The remaining notes are on the crystal's structure and ground state.", "r²SCAN+U can choose the wrong magnetic order, or give one to a crystal that really has none."], "values": {"band_gap_eV": 5.34, "gap_type": "direct", "least_direct_gap_eV": 5.34, "sizes_of_the_largest_moments_within_atomic_spheres_μB": {"Ni": 1.71}}, "structure": {"cell": {"a": 10.207, "b": 5.944, "c": 4.739}, "sites": [["Mg", "4c", 0.2246, 0.25, 0.4883], ["Ni", "4a", 0, 0, 0], ["Si", "4c", 0.407, 0.25, 0.9243], ["O", "4c", 0.0551, 0.25, 0.7188], ["O", "4c", 0.4065, 0.25, 0.266], ["O", "8d", 0.1627, 0.5319, 0.2754]], "relaxed_in": "r²SCAN+U (U = 2.4 eV on Ni)", "starting_structure": "a calculated one from the Open Quantum Materials Database"}, "ground_state": {"method": "r²SCAN+U", "program": "dft", "energy_above_hull_meV_per_atom": 0, "band_gap_eV": 4.04, "magnetic_order": "antiferromagnetic"}, "run_times": {"this_property": ["HSE06 single point with band energies (56 atoms, 8 k-points, bands at 4 k-points, spin-polarised): 65 s on 32 vCPUs (AMD EPYC)."]}}